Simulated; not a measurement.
{"formula": "ScMnGe", "space_group": "P-62m", "property": "dilute substitutional solute", "of": {"solute": "V"}, "method": {"name": "r²SCAN supercell, relaxed in a fixed cell and corrected for its strain", "program": "dft", "known_error": "In pure non-magnetic metals, plain r²SCAN missed 22 measured heats of solution by 0.13 eV on average and up to 0.5, 32 changes of volume by 0.6 Å³ and up to 3.8, with transition metals' the worst, and 18 bindings with a vacancy by 0.07 eV and up to 0.2, and all three heats at saturation were 0.3 to 0.7 eV too high; no compound was checked; no magnet was checked in this functional."}, "notes": ["One atom of V took the place of one of Sc or Mn or Ge in an antiferromagnetic supercell of 72 atoms that repeats every 10.4 Å, and the atoms were relaxed in the fixed cell. Each of nine unlike sites was calculated.", "An element's sites are numbered in the order in which the structure lists them.", "The remaining notes are on the crystal's structure and ground state.", "r²SCAN can give a metal moments that are too large, or that the real one lacks, and can choose the wrong order.", "r²SCAN's large moments on Mn made several metals' volumes over 5% too large in our tests."], "caution": "The crystal's structure or ground state is in some doubt; see the notes after the results.", "values": {"replaces": "Sc", "heat_of_solution_from_its_element_eV": -0.45, "chemical_potential_of_the_replaced_atom_for_that_heat_from_its_element_eV": -1.67, "replaces_at_saturation": "Mn", "heat_of_solution_at_saturation_eV": -0.13, "change_of_volume_Å3_per_solute_atom": -6.5, "solute_moment_μB": 2.2}, "structure": {"cell": {"a": 6.725, "c": 3.966}, "sites": [["Sc", "3f", 0.4185, 0, 0], ["Mn", "3g", 0.7583, 0, 0.5], ["Ge", "1a", 0, 0, 0], ["Ge", "2d", "1/3", "2/3", 0.5]], "relaxed_in": "r²SCAN", "starting_structure": "a calculated one from the Materials Project"}, "ground_state": {"method": "r²SCAN", "program": "dft", "energy_above_hull_meV_per_atom": 0, "magnetic_order": "antiferromagnetic"}, "notes_on_the_results": {"notes": ["Its heat of solution on Sc is −0.45 eV, counted from bcc V (space group Im-3m), so dissolving it gives off heat. That is for the growth of the host that favours the solute most, with a chemical potential, counted from the element at 0 K, of −1.67 eV for Sc, in equilibrium with solid Mn₅Ge₃ from the Materials Project and solid ScMnGe₂ from the Materials Project. The heat would be −0.42 eV on Mn, −0.40 eV on Sc, −0.37 eV on Sc, −0.21 eV on Mn, −0.15 eV on Mn, 0.48 eV on Ge1, 1.38 eV on Ge2 and 1.88 eV on Ge2, in the growth that favours each. So those differences needn't be site preferences. The V prefers the site of Sc to that of Mn by 0.08 eV where the host is grown poorest in Sc, the site of Mn to that of Sc by 0.01 eV where it is poorest in Mn, and the site of Mn to that of Ge1 by 0.64 eV where it is poorest in Ge. At saturation the heat on Mn is −0.13 eV, with chemical potentials, counted from the elements at 0 K, of −0.24 eV for V and −0.21 eV for Mn, in equilibrium with solid Sc₂V₃Ge₄ from the Materials Project, solid Sc₅Ge₄ from the Materials Project and solid VMn from the Materials Project. With little or no cost even then, it may dissolve far beyond the dilute limit, or form a compound that isn't listed.", "With the V on Sc, relaxing moves the nearest atoms: 5 Ge by 0.04 Å inwards on average; 6 Mn by 0.04 Å inwards on average. The V ends 0.13 Å off the site, and as nearest neighbours has 5 Ge at 2.73 to 2.85 Å and 6 Mn at 2.83 to 3.28 Å. By the cell's stress and the host's bulk modulus, each atom of V would shrink the crystal by 6.5 Å³, or 38% of a mean atom's volume. The V has a moment of 2.24 μB. A real solute's may fluctuate or be screened, which this calculation can't show, and its size and heat depend on it. The cell has a net moment of 2.69 μB, along the solute's.", "On Mn the V would change the volume by +2.3 Å³, has a moment of 2.23 μB, and has 4 Ge at 2.56 to 2.66 Å, 2 Mn at 2.73 Å and 2 Sc at 3.07 Å. On Sc it would change the volume by −6.1 Å³, has a moment of 2.28 μB, and has 5 Ge at 2.73 to 2.83 Å and 6 Mn at 2.86 to 3.29 Å. On Sc it would change the volume by −6.1 Å³, has a moment of 2.31 μB, and has 5 Ge at 2.76 to 2.80 Å and 6 Mn at 2.87 to 3.19 Å. On Mn it would change the volume by +1.5 Å³, has a moment of 2.00 μB, and has 4 Ge at 2.56 to 2.65 Å, 2 Mn at 2.76 to 2.85 Å and 2 Sc at 3.03 Å. On Ge1 it would change the volume by +2.8 Å³, has a moment of 2.11 μB, and has 6 Mn at 2.47 to 2.79 Å and 3 Sc at 2.65 to 2.93 Å.", "No site between the atoms was calculated. Each cell was relaxed again after the V had been pushed 0.3 Å off its place, so that no symmetry could hold it. That gained no more than 0.02 eV. A lower form may still have been missed. Zero-point motion and the entropy of vibrations are left out.", "The remaining notes are on the crystal's structure and ground state.", "In its magnetic order, a distortion strains the crystal by up to 0.4% and shifts atoms by up to 0.03 Å, which is averaged out in the structure that is given."]}, "run_times": {"this_property": ["Choice of a supercell: 3 s on 16 vCPUs (AMD EPYC).", "r²SCAN single point (18 atoms, 512 k-points, spin-polarised): 79 s on 16 vCPUs (AMD EPYC).", "r²SCAN single point, 29 runs (spin-polarised): from 63 s (18 atoms, 512 k-points) to 9.7 min (72 atoms, 128 k-points) on 16 vCPUs, summing to 2.0 h.", "r²SCAN relaxation in a fixed cell, 27 runs (72 atoms, 18 k-points, spin-polarised): from 1.7 min (4 steps) to 6.5 min (7 steps) on 16 vCPUs, summing to 1.7 h.", "Together these used 60 vCPU-hours.", "Its runs, timed or not, include those on the perfect crystal, but not any shared ones behind its elements' energies and its competing phases."]}}